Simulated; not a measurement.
{"series": "on bare W(110): MCl₃ dissociates at its bond to Cl", "what_changes": "the central atom M", "about": "These values are gathered from the members' own records, and the series may have further members that aren't given here. A pair of members is compared in the methods that have both. The methods disagree on it if two put it in opposite orders, each by more than any stated margin, and it's otherwise too close to tell if one is within that margin. Signs are counted likewise. A percentage is null where the mean size is within the margin. Agreement between methods doesn't show that they're right.", "quantities": [{"quantity": "the barrier from the lowest earlier minimum on the surface to the saddle, in eV", "methods_and_checks": ["Plane-wave PAW DFT on slabs in the DFT code, with no zero-point terms. A learned potential proposed the structures, r²SCAN+rVV10 converged them, and any other method is a single point on those. This sort of step missed our check against measurements. Against 10 barriers from the gas to the dissociation of H₂, CH₄ and NH₃ on elemental metals, derived from experiments, r²SCAN+rVV10 was off by 0.34 eV on average (55% of their mean size), and too low in 9. Of 24 differences over 0.3 eV between those cases, r²SCAN+rVV10 had the right sign in 24, and was off by 0.26 eV (35%) on average. Most of the references are for a rigid face, where ours relaxes. That of H₂ on Ru is on the way in from the gas, where ours is a later saddle. No precursor was checked. RPBE has no dispersion term, so can put a state that dispersion binds, as it does a large adsorbed molecule, far too high. The methods' agreement is therefore also counted without it."], "members": [{"member": "Al (monomer)", "r²SCAN+rVV10": 0.01, "rev-vdW-DF2": 0.01, "RPBE": 0.03}, {"member": "B", "r²SCAN+rVV10": 0.12, "rev-vdW-DF2": 0.12, "RPBE": 0.14}], "agreement": {"margin": 0.03, "all methods but RPBE": {"on_each_member's_sign": {"agree": 1, "disagree": 0, "too_close_to_tell": 1}, "on_each_pair's_order": {"agree": 1, "disagree": 0}}, "all methods": {"on_each_member's_sign": {"agree": 1, "disagree": 0, "too_close_to_tell": 1}, "on_each_pair's_order": {"agree": 1, "disagree": 0}}, "rev-vdW-DF2 against r²SCAN+rVV10": {"on_each_member's_sign": {"agree": 1, "disagree": 0, "too_close_to_tell": 1}, "on_each_pair's_order": {"agree": 1, "disagree": 0}, "mean_difference": 0.0, "mean_absolute_difference_as_percent_of_the_mean_size": 0.0, "mean_absolute_difference_in_changes_between_members_as_percent_of_their_mean_size": 0.0}, "RPBE against r²SCAN+rVV10": {"on_each_member's_sign": {"agree": 1, "disagree": 0, "too_close_to_tell": 1}, "on_each_pair's_order": {"agree": 1, "disagree": 0}, "mean_difference": 0.02, "mean_absolute_difference_as_percent_of_the_mean_size": 30.8, "mean_absolute_difference_in_changes_between_members_as_percent_of_their_mean_size": 0.0}}}, {"quantity": "the largest rise on the whole way from the reactants to the products, any desorption included, in eV", "methods_and_checks": ["Plane-wave PAW DFT on slabs in the DFT code, with no zero-point terms. A learned potential proposed the structures, r²SCAN+rVV10 converged them, and any other method is a single point on those. This sort of step missed our check against measurements. Against 10 barriers from the gas to the dissociation of H₂, CH₄ and NH₃ on elemental metals, derived from experiments, r²SCAN+rVV10 was off by 0.34 eV on average (55% of their mean size), and too low in 9. Of 24 differences over 0.3 eV between those cases, r²SCAN+rVV10 had the right sign in 24, and was off by 0.26 eV (35%) on average. Most of the references are for a rigid face, where ours relaxes. That of H₂ on Ru is on the way in from the gas, where ours is a later saddle. No precursor was checked. RPBE has no dispersion term, so can put a state that dispersion binds, as it does a large adsorbed molecule, far too high. The methods' agreement is therefore also counted without it."], "members": [{"member": "Al (monomer)", "r²SCAN+rVV10": 0.01, "rev-vdW-DF2": 0.01, "RPBE": 0.03}, {"member": "B", "r²SCAN+rVV10": 0.12, "rev-vdW-DF2": 0.12, "RPBE": 0.14}], "agreement": {"margin": 0.03, "all methods but RPBE": {"on_each_member's_sign": {"agree": 1, "disagree": 0, "too_close_to_tell": 1}, "on_each_pair's_order": {"agree": 1, "disagree": 0}}, "all methods": {"on_each_member's_sign": {"agree": 1, "disagree": 0, "too_close_to_tell": 1}, "on_each_pair's_order": {"agree": 1, "disagree": 0}}, "rev-vdW-DF2 against r²SCAN+rVV10": {"on_each_member's_sign": {"agree": 1, "disagree": 0, "too_close_to_tell": 1}, "on_each_pair's_order": {"agree": 1, "disagree": 0}, "mean_difference": 0.0, "mean_absolute_difference_as_percent_of_the_mean_size": 0.0, "mean_absolute_difference_in_changes_between_members_as_percent_of_their_mean_size": 0.0}, "RPBE against r²SCAN+rVV10": {"on_each_member's_sign": {"agree": 1, "disagree": 0, "too_close_to_tell": 1}, "on_each_pair's_order": {"agree": 1, "disagree": 0}, "mean_difference": 0.02, "mean_absolute_difference_as_percent_of_the_mean_size": 30.8, "mean_absolute_difference_in_changes_between_members_as_percent_of_their_mean_size": 0.0}}}, {"quantity": "the saddle's energy from the gas, in eV", "methods_and_checks": ["Plane-wave PAW DFT on slabs in the DFT code, with no zero-point terms. A learned potential proposed the structures, r²SCAN+rVV10 converged them, and any other method is a single point on those. This sort of step missed our check against measurements. Against 10 barriers from the gas to the dissociation of H₂, CH₄ and NH₃ on elemental metals, derived from experiments, r²SCAN+rVV10 was off by 0.34 eV on average (55% of their mean size), and too low in 9. Of 24 differences over 0.3 eV between those cases, r²SCAN+rVV10 had the right sign in 24, and was off by 0.26 eV (35%) on average. Most of the references are for a rigid face, where ours relaxes. That of H₂ on Ru is on the way in from the gas, where ours is a later saddle. No precursor was checked. RPBE has no dispersion term, so can put a state that dispersion binds, as it does a large adsorbed molecule, far too high. The methods' agreement is therefore also counted without it."], "members": [{"member": "Al (monomer)", "r²SCAN+rVV10": -2.71, "rev-vdW-DF2": -2.41, "RPBE": -1.35}, {"member": "B", "r²SCAN+rVV10": -2.23, "rev-vdW-DF2": -1.95, "RPBE": -0.71}], "agreement": {"margin": 0.03, "all methods but RPBE": {"on_each_member's_sign": {"agree": 2, "disagree": 0}, "on_each_pair's_order": {"agree": 1, "disagree": 0}}, "all methods": {"on_each_member's_sign": {"agree": 2, "disagree": 0}, "on_each_pair's_order": {"agree": 1, "disagree": 0}}, "rev-vdW-DF2 against r²SCAN+rVV10": {"on_each_member's_sign": {"agree": 2, "disagree": 0}, "on_each_pair's_order": {"agree": 1, "disagree": 0}, "mean_difference": 0.29, "mean_absolute_difference_as_percent_of_the_mean_size": 11.7, "mean_absolute_difference_in_changes_between_members_as_percent_of_their_mean_size": 4.2}, "RPBE against r²SCAN+rVV10": {"on_each_member's_sign": {"agree": 2, "disagree": 0}, "on_each_pair's_order": {"agree": 1, "disagree": 0}, "mean_difference": 1.44, "mean_absolute_difference_as_percent_of_the_mean_size": 58.3, "mean_absolute_difference_in_changes_between_members_as_percent_of_their_mean_size": 33.3}}}, {"quantity": "the adsorption energy, in eV", "methods_and_checks": ["Plane-wave PAW DFT on slabs in the DFT code, with no zero-point terms. A learned potential proposed the structures, r²SCAN+rVV10 converged them, and any other method is a single point on those. This sort of step missed our check against measurements. Against 10 barriers from the gas to the dissociation of H₂, CH₄ and NH₃ on elemental metals, derived from experiments, r²SCAN+rVV10 was off by 0.34 eV on average (55% of their mean size), and too low in 9. Of 24 differences over 0.3 eV between those cases, r²SCAN+rVV10 had the right sign in 24, and was off by 0.26 eV (35%) on average. Most of the references are for a rigid face, where ours relaxes. That of H₂ on Ru is on the way in from the gas, where ours is a later saddle. No precursor was checked. RPBE has no dispersion term, so can put a state that dispersion binds, as it does a large adsorbed molecule, far too high. The methods' agreement is therefore also counted without it."], "members": [{"member": "Al (monomer)", "r²SCAN+rVV10": -2.71, "rev-vdW-DF2": -2.42, "RPBE": -1.38}, {"member": "B", "r²SCAN+rVV10": -2.35, "rev-vdW-DF2": -2.06, "RPBE": -0.85}], "agreement": {"margin": 0.03, "all methods but RPBE": {"on_each_member's_sign": {"agree": 2, "disagree": 0}, "on_each_pair's_order": {"agree": 1, "disagree": 0}}, "all methods": {"on_each_member's_sign": {"agree": 2, "disagree": 0}, "on_each_pair's_order": {"agree": 1, "disagree": 0}}, "rev-vdW-DF2 against r²SCAN+rVV10": {"on_each_member's_sign": {"agree": 2, "disagree": 0}, "on_each_pair's_order": {"agree": 1, "disagree": 0}, "mean_difference": 0.29, "mean_absolute_difference_as_percent_of_the_mean_size": 11.5, "mean_absolute_difference_in_changes_between_members_as_percent_of_their_mean_size": 0.0}, "RPBE against r²SCAN+rVV10": {"on_each_member's_sign": {"agree": 2, "disagree": 0}, "on_each_pair's_order": {"agree": 1, "disagree": 0}, "mean_difference": 1.42, "mean_absolute_difference_as_percent_of_the_mean_size": 55.9, "mean_absolute_difference_in_changes_between_members_as_percent_of_their_mean_size": 47.2}}}, {"quantity": "the reaction energy, in eV", "methods_and_checks": ["Plane-wave PAW DFT on slabs in the DFT code, with no zero-point terms. A learned potential proposed the structures, r²SCAN+rVV10 converged them, and any other method is a single point on those. This sort of step missed our check against measurements. Against 10 barriers from the gas to the dissociation of H₂, CH₄ and NH₃ on elemental metals, derived from experiments, r²SCAN+rVV10 was off by 0.34 eV on average (55% of their mean size), and too low in 9. Of 24 differences over 0.3 eV between those cases, r²SCAN+rVV10 had the right sign in 24, and was off by 0.26 eV (35%) on average. Most of the references are for a rigid face, where ours relaxes. That of H₂ on Ru is on the way in from the gas, where ours is a later saddle. No precursor was checked. RPBE has no dispersion term, so can put a state that dispersion binds, as it does a large adsorbed molecule, far too high. The methods' agreement is therefore also counted without it."], "members": [{"member": "Al (monomer)", "r²SCAN+rVV10": -3.08, "rev-vdW-DF2": -2.75, "RPBE": -1.59}, {"member": "B", "r²SCAN+rVV10": -3.43, "rev-vdW-DF2": -3.02, "RPBE": -1.64}], "agreement": {"margin": 0.03, "all methods but RPBE": {"on_each_member's_sign": {"agree": 2, "disagree": 0}, "on_each_pair's_order": {"agree": 1, "disagree": 0}}, "all methods": {"on_each_member's_sign": {"agree": 2, "disagree": 0}, "on_each_pair's_order": {"agree": 1, "disagree": 0}}, "rev-vdW-DF2 against r²SCAN+rVV10": {"on_each_member's_sign": {"agree": 2, "disagree": 0}, "on_each_pair's_order": {"agree": 1, "disagree": 0}, "mean_difference": 0.37, "mean_absolute_difference_as_percent_of_the_mean_size": 11.4, "mean_absolute_difference_in_changes_between_members_as_percent_of_their_mean_size": 22.9}, "RPBE against r²SCAN+rVV10": {"on_each_member's_sign": {"agree": 2, "disagree": 0}, "on_each_pair's_order": {"agree": 1, "disagree": 0}, "mean_difference": 1.64, "mean_absolute_difference_as_percent_of_the_mean_size": 50.4, "mean_absolute_difference_in_changes_between_members_as_percent_of_their_mean_size": 85.7}}}]}